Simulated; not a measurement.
{"formula": "Zr2N2Se", "space_group": "Immm", "property": "effective masses", "method": {"name": "r²SCAN without spin–orbit coupling or phonons, as the bare bands' conductivity masses, averaged over each edge's carriers at 300 K", "program": "The DFT code and BoltzTraP2 26.3.1", "known_error": "In our tests against HSE06 with spin–orbit coupling, r²SCAN's mean masses were 8% off for the electrons of 12 semiconductors and 13% off for the holes of nine, which were mostly too light."}, "notes": ["A carrier's mass is the harmonic mean over directions.", "The distance to the next band is the least at one k-point, among the states within 0.1 eV of the edge.", "Values are capped at 50 mₑ. A heavier mass is only rough, and the interpolation's noise can make it far too light.", "The remaining notes are on the crystal's structure and ground state.", "The gap in r²SCAN is typically 20 to 30% too narrow, by our tests."], "caution": "The crystal's structure or ground state is in some doubt; see the notes after the results.", "structure": {"cell": {"a": 3.626, "b": 4.123, "c": 12.031}, "sites": [["Zr", "4i", 0, 0, 0.1768], ["N", "4j", 0.5, 0, 0.2724], ["Se", "2b", 0, 0.5, 0.5]], "relaxed_in": "r²SCAN", "starting_structure": "a calculated one from the Alexandria database"}, "values": {"electron_mass_mₑ": 0.52, "electron_masses_by_direction_mₑ": {"along b": 0.34, "along a": 0.36, "along c": "over 50"}, "electron_density_of_states_mass_mₑ": 1.3, "effective_density_of_conduction_states_at_300_K_per_cm3": 3.8e+19, "conduction_bottom_at": "Γ", "distance_to_the_next_conduction_band_eV": 0.93, "hole_mass_mₑ": 0.72, "hole_masses_by_direction_mₑ": {"along b": 0.48, "along a": 0.66, "along c": 1.7}, "hole_density_of_states_mass_mₑ": 1.1, "effective_density_of_valence_states_at_300_K_per_cm3": 2.9e+19, "valence_top_at": "Γ", "distance_to_the_next_valence_band_eV": 0.01}, "ground_state": {"method": "r²SCAN", "program": "dft", "energy_above_hull_meV_per_atom": 53, "magnetic_order": "none"}, "notes_on_the_results": {"notes": ["Electrons, whose edge lies at Γ: 0.34 mₑ along b, 0.36 along a and 74 along c, with a harmonic mean of 0.52. Their density-of-states mass, with all bands and valleys, is 1.32 mₑ. At the edge's own wavevector, the next band lies 1.03 eV higher. Among the states within 0.1 eV of the edge, that vertical distance falls to about 0.93 eV.", "The remaining notes are on the crystal's structure and ground state.", "The crystal lies 53 meV per atom above another structure of this formula, one from the Materials Project in space group P6_3/mmc."]}, "run_times": {"this_property": ["r²SCAN single point with band energies, 5 runs (5 atoms, 144 k-points): from 11 s (bands at 110 k-points) to 19 s (bands at 284 k-points) on 4 vCPUs (Intel Xeon), summing to 82 s.", "BoltzTraP2, band interpolation and Boltzmann transport (5 atoms, 3 bands, 612 irreducible k-points): 7 s on 4 vCPUs (AMD EPYC).", "Together these used 5.9 vCPU-minutes."]}}